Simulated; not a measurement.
{"formula": "Ca7Rh2Au2", "space_group": "Imm2", "property": "plasma frequency and Fermi velocity", "method": {"name": "r²SCAN", "program": "The DFT code and BoltzTraP2 26.3.1", "known_error": "In our tests on 28 metals, its plasma frequencies missed the measured ones by 13% in the median and were mostly too high, most of all in the magnets Fe and FeSn, at 1.7 and 2.6 times the measured."}, "notes": ["BoltzTraP2 interpolated the bands from 920 irreducible k-points. The sums over the Fermi surface are at 300 K, without spin–orbit coupling. The plasma frequency is Drude's, unscreened. All electrons are taken to have one mean free path λ, which isn't calculated. Correlations that make electrons heavier are left out."], "values": {"plasma_frequency_eV": 2.12, "rms_fermi_velocity_1e5_m_per_s": 3.35, "resistivity_times_mean_free_path_1e-16_ohm_m2": 39.1, "lowest_plasma_frequency_eV": 1.99, "highest_plasma_frequency_eV": 2.36, "resistivity_times_mean_free_path_along_best_axis_1e-16_ohm_m2": 34.6, "resistivity_times_mean_free_path_along_worst_axis_1e-16_ohm_m2": 44.3}, "structure": {"cell": {"a": 4.185, "b": 14.9, "c": 9.356}, "sites": [["Ca", "2a", 0, 0, 0], ["Ca", "4d", 0, 0.1216, 0.4084], ["Ca", "4d", 0, 0.3136, 0.6174], ["Ca", "4d", 0, 0.3588, 0.2428], ["Rh", "4d", 0, 0.2327, 0.9205], ["Au", "2a", 0, 0, 0.6723], ["Au", "2b", 0, 0.5, 0.7412]], "relaxed_in": "r²SCAN", "starting_structure": "a calculated one from the Alexandria database"}, "ground_state": {"method": "r²SCAN", "program": "dft", "energy_above_hull_meV_per_atom": 28, "magnetic_order": "none"}, "notes_on_the_results": {"notes": ["The plasma frequency is 2.36 eV along a, 2.00 along b and 1.99 along c, with a root mean square of 2.12. On their own k-mesh, these sums have 0.41 states per eV and atom at the Fermi level.", "The resistivity times λ is 34.6 × 10⁻¹⁶ Ω m² along a, 39.5 along c and 44.3 along b, with a harmonic mean of 39.1."]}, "run_times": {"this_property": ["r²SCAN single point with band energies, 7 runs (11 atoms, 192 k-points): from 18 s (bands at 54 k-points) to 67 s (bands at 920 k-points) on 16 vCPUs (AMD EPYC), summing to 5.2 min.", "BoltzTraP2, band interpolation and Boltzmann transport, 4 runs (11 atoms): from 4 s (6 bands, 54 irreducible k-points) to 7 s (7 bands, 920 irreducible k-points) on 4 vCPUs (AMD EPYC), summing to 20 s.", "Together these used 84 vCPU-minutes."]}}